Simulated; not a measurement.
{"formula": "LiUNbO6", "space_group": "P2_1/c", "property": "phonon spectrum", "method": {"name": "harmonic phonons by finite displacements in r²SCAN", "program": "The DFT code for the forces and phonopy 4.13 for the interpolation, with our own scripts for the force constants and sums", "known_error": "In our tests of r²SCAN on insulators without moments, the highest optical frequency at Γ, without any longitudinal shift, was typically 1.3% from the measured one (91 crystals) and the entropy at 298 K 1.2% (62), with nine in ten within about 6 and 4%, but one soft polar mode was 30% too low."}, "notes": ["The force constants are from frozen waves at 8 distinct wavevectors, on a superlattice that is at least 12 Å across.", "The LO–TO splitting is from Born charges and ε∞ found by perturbation theory with r²SCAN.", "The optical frequencies at Γ are without the shift of the longitudinal modes.", "The sums over the modes are given whether or not the crystal survives to each temperature, and leave out anharmonicity and thermal expansion.", "An instability between the calculated wavevectors could be missed, as could a weak one to a uniform strain.", "The Debye temperature is that of a Debye spectrum with the same mean frequency, and can lie far from the usual one, which rests on the sound waves.", "The dispersion's lines are in the reciprocal axes of the conventional cell, and run from Γ up to the wave that doubles the primitive cell. A point with * is interpolated, which is least sure for the lowest branches, and can make a real mode imaginary. At ζ = 0 the longitudinal modes have their shift for that direction. Only the lowest and the highest modes are listed, and … stands for the rest.", "Wavevectors q are in the reciprocal axes of the conventional cell.", "The vibrations are calculated without spin–orbit coupling, which can shift them with such heavy atoms.", "The remaining notes are on the crystal's structure and ground state.", "Where empty 5f levels set the gap, that in r²SCAN can be far narrower than a hybrid functional's, and we haven't tested it against measurement.", "With spin–orbit coupling a gap in r²SCAN is usually too narrow, so it needn't be nearer the real one than the gap without."], "caution": "The crystal's structure or ground state is in some doubt; see the notes after the results.", "values": {"has_imaginary_modes": false, "highest_frequency_cm-1": 935, "optical_frequencies_at_gamma_cm-1": [53, 53, 88, 91, 99, 104, 105, 106, 113, 115, 116, 124, 126, 129, 130, 132, 143, 153, 160, 163, 171, 171, 176, 181, 188, 188, 192, 201, 203, 214, 218, 221, 221, 228, 228, 229, 232, 239, 241, 247, 250, 252, 254, 269, 271, 273, 277, 279, 283, 284, 287, 290, 293, 302, 303, 311, 312, 319, 323, 328, 328, 330, 335, 349, 352, 353, 361, 362, 363, 372, 375, 380, 396, 402, 404, 430, 437, 449, 451, 456, 482, 487, 497, 553, 575, 589, 590, 590, 591, 653, 708, 748, 759, 764, 771, 782, 782, 799, 807, 807, 810, 895, 895, 904, 920], "highest_longitudinal_frequency_at_gamma_cm-1": 931, "frequencies_at_zone_boundary_cm-1": {"q = (1/2, 0, 0)": [32, 35, 38, 42, 58, 88, 89, 92, 103, 106, 106, 106, 108, 110, 115, 116, 132, 142, 143, 154, 161, 161, 162, 171, 174, 175, 177, 186, 191, 196, 198, 201, 214, 217, 220, 222, 229, 229, 231, 232, 239, 239, 244, 255, 261, 265, 268, 272, 272, 274, 283, 285, 286, 288, 291, 294, 299, 300, 312, 315, 326, 326, 328, 329, 335, 340, 341, 346, 358, 361, 361, 373, 374, 378, 379, 395, 403, 404, 432, 435, 450, 451, 455, 482, 487, 514, 558, 570, 589, 589, 590, 591, 670, 676, 747, 760, 771, 782, 792, 799, 806, 807, 819, 886, 895, 896, 928, 933], "q = (0, 0, 1/2)": [53, 53, 72, 72, 85, 85, 92, 92, 108, 108, 119, 119, 121, 121, 130, 130, 132, 132, 142, 142, 150, 150, 165, 165, 180, 180, 192, 192, 198, 198, 208, 208, 213, 213, 223, 223, 228, 228, 241, 241, 249, 249, 253, 253, 267, 267, 271, 271, 276, 276, 281, 281, 284, 284, 299, 299, 309, 309, 314, 314, 320, 320, 328, 328, 347, 347, 351, 351, 353, 353, 363, 363, 380, 380, 391, 391, 406, 406, 414, 414, 465, 465, 485, 485, 522, 522, 562, 562, 596, 596, 617, 617, 737, 737, 751, 751, 761, 761, 787, 787, 792, 792, 825, 825, 894, 894, 905, 905], "q = (1/2, 0, 1/2)": [55, 55, 75, 75, 81, 81, 92, 92, 104, 104, 120, 120, 123, 123, 128, 128, 136, 136, 144, 144, 148, 148, 169, 169, 181, 181, 190, 190, 197, 197, 206, 206, 214, 214, 221, 221, 234, 234, 241, 241, 246, 246, 258, 258, 260, 260, 266, 266, 276, 276, 284, 284, 289, 289, 300, 300, 306, 306, 313, 313, 320, 320, 330, 330, 345, 345, 352, 352, 354, 354, 367, 367, 378, 378, 388, 388, 408, 408, 412, 412, 466, 466, 486, 486, 529, 529, 547, 547, 596, 596, 605, 605, 733, 733, 742, 742, 766, 766, 780, 780, 804, 804, 859, 859, 889, 889, 898, 898], "q = (0, 1/2, 0)": [62, 62, 74, 74, 84, 84, 92, 92, 97, 97, 99, 99, 103, 103, 117, 117, 129, 129, 131, 131, 157, 157, 171, 171, 179, 179, 196, 196, 205, 205, 208, 208, 219, 219, 223, 223, 226, 226, 238, 238, 246, 246, 255, 255, 258, 258, 261, 261, 274, 274, 280, 280, 287, 287, 295, 295, 302, 302, 311, 311, 313, 313, 325, 325, 337, 337, 342, 342, 355, 355, 372, 372, 377, 377, 383, 383, 457, 457, 472, 472, 476, 476, 518, 518, 521, 521, 541, 541, 590, 590, 612, 612, 710, 710, 762, 762, 772, 772, 778, 778, 803, 803, 815, 815, 892, 892, 901, 901], "q = (1/2, 1/2, 0)": [64, 64, 78, 78, 83, 83, 93, 93, 97, 97, 100, 100, 105, 105, 116, 116, 127, 127, 134, 134, 157, 157, 171, 171, 175, 175, 193, 193, 203, 203, 208, 208, 218, 218, 226, 226, 229, 229, 241, 241, 243, 243, 253, 253, 257, 257, 262, 262, 275, 275, 283, 283, 289, 289, 294, 294, 304, 304, 309, 309, 312, 312, 326, 326, 336, 336, 341, 341, 357, 357, 372, 372, 377, 377, 382, 382, 455, 455, 472, 472, 477, 477, 518, 518, 520, 520, 541, 541, 590, 590, 610, 610, 668, 668, 759, 759, 776, 776, 794, 794, 806, 806, 857, 857, 882, 882, 893, 893], "q = (1/2, 1/2, 1/2)": [68, 68, 76, 76, 84, 84, 87, 87, 100, 100, 102, 102, 109, 109, 118, 118, 138, 138, 147, 147, 172, 172, 177, 177, 187, 187, 199, 199, 202, 202, 210, 210, 216, 216, 223, 223, 233, 233, 238, 238, 243, 243, 245, 245, 257, 257, 266, 266, 266, 266, 277, 277, 279, 279, 284, 284, 296, 296, 312, 312, 314, 314, 336, 336, 345, 345, 348, 348, 358, 358, 360, 360, 377, 377, 388, 388, 451, 451, 456, 456, 474, 474, 491, 491, 560, 560, 560, 560, 578, 578, 586, 586, 730, 730, 734, 734, 769, 769, 787, 787, 813, 813, 842, 842, 888, 888, 892, 892], "q = (0, 1/2, 1/2)": [71, 71, 78, 78, 85, 85, 87, 87, 89, 89, 100, 100, 107, 107, 115, 115, 143, 143, 153, 153, 169, 169, 184, 184, 189, 189, 193, 193, 203, 203, 204, 204, 220, 220, 223, 223, 229, 229, 234, 234, 241, 241, 251, 251, 256, 256, 266, 266, 266, 266, 274, 274, 280, 280, 282, 282, 303, 303, 304, 304, 317, 317, 335, 335, 345, 345, 351, 351, 358, 358, 360, 360, 374, 374, 390, 390, 450, 450, 459, 459, 474, 474, 490, 490, 559, 559, 559, 559, 586, 586, 589, 589, 725, 725, 759, 759, 775, 775, 778, 778, 799, 799, 817, 817, 895, 895, 896, 896]}, "dispersion_cm-1": {"(ζ, 0, 0)": {"ζ = 0": [0, 0, 0, 53, 53, 88, 91, 99, 104, 105, 106, 113, 115, 116, 124, 126, 129, "…", 895, 895, 903, 920, 935], "ζ = 1/4*": [19, 20, 37, 49, 49, 91, 92, 97, 97, 104, 109, 111, 113, 116, 116, 116, "…", 895, 895, 896, 925, 934], "ζ = 1/2": [32, 35, 38, 42, 58, 88, 89, 92, 103, 106, 106, 106, 108, 110, 115, "…", 886, 895, 896, 928, 933]}, "(0, ζ, 0)": {"ζ = 0": [0, 0, 0, 53, 53, 88, 91, 99, 104, 105, 106, 113, 115, 116, 124, 126, 129, "…", 810, 895, 895, 904, 920], "ζ = 1/4*": [30, 44, 67, 77, 86, 88, 91, 92, 99, 102, 102, 106, 108, 110, 114, "…", 813, 894, 894, 900, 912], "ζ = 1/2": [62, 62, 74, 74, 84, 84, 92, 92, 97, 97, 99, 99, 103, 103, 117, 117, 129, 129, 131, 131, 157, 157, 171, 171, 179, 179, 196, 196, 205, 205, "…", 778, 778, 803, 803, 815, 815, 892, 892, 901, 901]}, "(0, 0, ζ)": {"ζ = 0": [0, 0, 0, 53, 53, 88, 91, 99, 104, 105, 106, 113, 115, 116, 124, 126, 129, "…", 813, 895, 895, 904, 920], "ζ = 1/4*": [28, 39, 65, 68, 72, 81, 91, 99, 101, 105, 107, 117, 119, 121, 126, "…", 820, 895, 898, 898, 915], "ζ = 1/2": [53, 53, 72, 72, 85, 85, 92, 92, 109, 109, 119, 119, 121, 121, 130, 130, 132, 132, 142, 142, 150, 150, 165, 165, 180, 180, 192, 192, 198, 198, "…", 787, 787, 792, 792, 825, 825, 894, 894, 905, 905]}}, "density_of_states": {"bin_width_cm-1": 50, "percent_of_modes": [1, 8, 10, 8, 13, 13, 10, 8, 2, 5, 2, 4, 1, 1, 2, 6, 3, 3, 1]}, "mean_frequency_cm-1": 355, "mean_frequency_by_element_cm-1": {"Li": 316, "U": 153, "Nb": 254, "O": 412}, "debye_temperature_of_the_mean_frequency_K": 681, "widest_gap_cm-1": 0, "zero_point_energy_meV_per_atom": 66.1, "vibrational_free_energy_meV_per_atom": {"50 K": 66, "100 K": 64, "200 K": 54, "298 K": 37, "600 K": -53, "1000 K": -227}, "vibrational_entropy_J_per_K_mol_atoms": {"50 K": 1.4, "100 K": 5.2, "200 K": 13.5, "298 K": 20.5, "600 K": 35.5, "1000 K": 47.6}, "isochoric_heat_capacity_J_per_K_mol_atoms": {"50 K": 3.1, "100 K": 8.5, "200 K": 15.6, "298 K": 19.2, "600 K": 23.0, "1000 K": 24.2}, "isochoric_specific_heat_at_298_K_J_per_g_K": 0.398, "mean_on_site_force_constant_N_per_m": {"Li": 48, "U": 678, "Nb": 535, "O": 212}, "rms_displacement_along_one_axis_at_298_K_Å": {"Li": 0.142, "U": 0.063, "Nb": 0.067, "O": 0.097}, "rms_displacement_along_one_axis_at_0_K_Å": {"Li": 0.096, "U": 0.027, "Nb": 0.033, "O": 0.061}, "rms_displacement_by_axis_at_298_K_Å": {"Li": {"a": 0.14, "b": 0.135, "c": 0.152}, "U": {"a": 0.069, "b": 0.059, "c": 0.06}, "Nb": {"a": 0.081, "b": 0.057, "c": 0.061}, "O": {"a": 0.1, "b": 0.094, "c": 0.097}}}, "structure": {"cell": {"a": 10.244, "b": 6.439, "c": 7.551, "beta": 100.81}, "sites": [["Li", "4e", 0.0014, 0.0001, 0.3184], ["U", "4e", 0.307, 0.1987, 0.5786], ["Nb", "4e", 0.2748, 0.7493, 0.8192], ["O", "4e", 0.0975, 0.7483, 0.275], ["O", "4e", 0.1251, 0.161, 0.5332], ["O", "4e", 0.296, 0.0527, 0.2855], ["O", "4e", 0.3035, 0.0477, 0.868], ["O", "4e", 0.3107, 0.6745, 0.0788], ["O", "4e", 0.4875, 0.2176, 0.6249]], "relaxed_in": "r²SCAN", "starting_structure": "a calculated one from the Materials Project"}, "ground_state": {"method": "r²SCAN", "program": "dft", "energy_above_hull_meV_per_atom": 0, "magnetic_order": "none"}, "notes_on_the_results": {"notes": ["The zone's boundary is listed only where a wave doubles the cell. The softest mode there has 60% of its kinetic energy on U, 21% on Nb and 19% on O, and moves the atoms mostly along c.", "The spectrum has no gap wider than 6 cm⁻¹.", "The remaining notes are on the crystal's structure and ground state.", "The ground state's band edges weren't searched for again with spin–orbit coupling, so its gap with that may be too wide."]}, "run_times": {"this_property": ["r²SCAN single point, 251 runs: from 15 s (36 atoms, 64 k-points) to 2.5 min (72 atoms, 32 k-points) on 16 vCPUs, summing to 4.7 h.", "r²SCAN DFPT permittivity and Born charges with their ground state (36 atoms, 36 k-points, 144-point k-mesh for the field's response in a reduced basis): 4.2 min on 16 vCPUs (AMD EPYC).", "phonopy, phonon spectrum and thermal properties from given force constants (36 atoms): 12 s on 4 vCPUs (AMD EPYC).", "phonopy, phonon density of states from given force constants (36 atoms): 5 s on 4 vCPUs (AMD EPYC).", "phonopy, phonon dispersion from given force constants (36 atoms): 3 s on 4 vCPUs (AMD EPYC).", "Together these used 77 vCPU-hours."]}}